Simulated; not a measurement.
{"formula": "Y3Ir6P5", "space_group": "Pmmn", "property": "relaxed structure and formation energy", "method": {"name": "r²SCAN", "program": "our DFT code", "known_error": "On compounds other than oxides and halides in our tests, it missed measured formation enthalpies by 0.06 eV per atom and volumes by 1.6% on average. Its competing phases and elements may have used any of our builds. Put on one zero, their energies agreed within 0.13 meV per atom in nine of ten, but about one magnetic run in fifty ended in another state."}, "notes": ["A learned potential took the relaxation's first steps, and DFT finished it. No distortion of lower symmetry was looked for, except any that an order of spins or orbitals brings, so the crystal may be unstable against one.", "The values with spin–orbit coupling rest on a further run, with no atom moved. All the others leave it out. In our tests on six compounds, our DFT code and VASP differed by 0.01 eV per atom on average in the coupling's effect on the formation energy.", "The hull is built from a list of measured and predicted phases of these elements, in the same method. Most of those were relaxed by a learned potential and then loosely by DFT, which in a few left the potential's cell as it was.", "In our tests the cohesive energies of 22 transition metals missed by 0.4 eV per atom on average, and a compound carries its elements' errors in proportion.", "The states at the Fermi level are averaged over about 0.1 eV.", "A label such as Y1 counts that element's sites, in the structure's order.", "The formation energy is relative to hcp Y (ferromagnetic in r²SCAN, unlike the real metal; the moments lower that metal by about 40 meV per Y atom), fcc Ir and black P (measured enthalpies usually start from red P or else from white P, which lies higher).", "Our list of phases has no other structure of this formula, so none was compared."], "structure": {"origin_choice": 2, "cell": {"a": 3.839, "b": 12.06, "c": 9.88}, "sites": [["Y", "2a", 0.25, 0.25, 0.2306], ["Y", "4e", 0.25, 0.5985, 0.2592], ["Ir", "2b", 0.25, 0.75, 0.0196], ["Ir", "2b", 0.25, 0.75, 0.5229], ["Ir", "4e", 0.25, 0.0823, 0.475], ["Ir", "4e", 0.25, 0.5498, 0.8883], ["P", "2a", 0.25, 0.25, 0.6155], ["P", "4e", 0.25, 0.1304, 0.9691], ["P", "4e", 0.25, 0.579, 0.6592]], "relaxed_in": "r²SCAN", "before_relaxation": {"source": "a calculated one from the Alexandria database", "space_group": "Pmmn", "origin_choice": 2, "cell": {"a": 3.844, "b": 12.209, "c": 9.884}, "sites": [["Y", "2a", 0.25, 0.25, 0.2298], ["Y", "4e", 0.25, 0.598, 0.2609], ["Ir", "2b", 0.25, 0.75, 0.0203], ["Ir", "2b", 0.25, 0.75, 0.5209], ["Ir", "4e", 0.25, 0.0824, 0.4745], ["Ir", "4e", 0.25, 0.5509, 0.8931], ["P", "2a", 0.25, 0.25, 0.6198], ["P", "4e", 0.25, 0.1311, 0.9653], ["P", "4e", 0.25, 0.5791, 0.661]]}}, "values": {"formation_energy_eV_per_atom": -1.075, "energy_above_hull_meV_per_atom": 86, "cohesive_energy_eV_per_atom": 6.22, "band_gap_eV": 0.0, "states_at_fermi_level_per_eV_per_atom": 0.33, "unenhanced_sommerfeld_coefficient_mJ_per_K2_per_mol_of_atoms": 0.78, "density_g_per_cm3": 11.43, "volume_Å3_per_atom": 16.34, "magnetic_order": "none", "formation_energy_with_spin_orbit_eV_per_atom": -1.055, "band_gap_with_spin_orbit_eV": 0.0, "states_at_fermi_level_with_spin_orbit_per_eV_per_atom": 0.36, "dimensions_of_bonding": 3, "is_polar": false, "nearest_neighbours_Å": {"Ir–P": 2.29, "Y–P": 2.93}, "neighbours": {"Y1": "6 P (2 at 2.96 and 4 at 3.02 Å) and 10 Ir at 3.10 to 3.30 Å [distorted YP₆ trigonal prism; 1 more P at 3.80 Å]", "Y2": "6 P (2 at 2.93 and 4 at 2.99 Å), 7 Ir at 2.99 to 3.26 Å and 1 Y at 3.66 Å [YP₆ trigonal prism]", "Ir1": "4 P at 2.40 Å, 2 Ir at 2.74 Å and 4 Y (2 at 2.99 and 2 at 3.13 Å)", "Ir2": "4 P (2 at 2.36 and 2 at 2.46 Å), 4 Ir at 2.79 Å and 4 Y (2 at 3.10 and 2 at 3.18 Å) [IrP₄ tetrahedron]", "Ir3": "4 P (2 at 2.33, 1 at 2.45 and 1 at 2.66 Å), 4 Ir (2 at 2.79 and 2 at 2.80 Å) and 4 Y (1 at 3.05, 1 at 3.15 and 2 at 3.26 Å) [IrP₄ tetrahedron, uneven bonds, angles 102 to 112°]", "Ir4": "4 P (1 at 2.29, 1 at 2.32 and 2 at 2.57 Å), 1 Ir at 2.74 Å and 4 Y (2 at 3.00 and 2 at 3.30 Å) [IrP₄ tetrahedron, uneven bonds, angles 97 to 119°; 2 more Ir at 3.16 Å]", "P1": "4 Ir (2 at 2.36 and 2 at 2.45 Å) and 4 Y at 2.93 Å", "P2": "5 Ir (1 at 2.32, 2 at 2.40 and 2 at 2.57 Å) and 3 Y (1 at 2.96 and 2 at 2.99 Å)", "P3": "5 Ir at 2.29 to 2.66 Å and 4 Y (2 at 2.99 and 2 at 3.02 Å)"}, "lowest_mixture_of_other_formulas": [{"formula": "Y4Ir8P7", "space_group": "P2_1/m", "share_of_atoms": 0.679, "formation_energy_eV_per_atom": -1.161, "structure_is_by_analogy": true}, {"formula": "Y2Ir4P3", "space_group": "I-4m2", "share_of_atoms": 0.321, "formation_energy_eV_per_atom": -1.162, "structure_is_from": "our own calculations"}], "energy_above_that_mixture_meV_per_atom": 86}, "notes_on_the_results": {"notes": ["Through its 6 P, Y1 shares edges with 4 Y and 10 Ir, and corners with 8 Y (Y–P–Y 136 to 143°) and 10 Ir. Through its 6 P, Y2 shares faces with 2 Y, edges with 2 Y and 8 Ir, and corners with 6 Y (Y–P–Y 130 to 143°) and 12 Ir. Through its 4 P, each Ir shares edges with 4 to 5 Y and 3 to 4 Ir, and corners with 3 to 8 Y and 6 to 10 Ir (Ir–P–Ir 97 to 143°).", "No lower state came from starting with parallel or opposed spins."]}, "run_times": {"relaxation_and_ground_state": ["The learned potential PET-MAD, first guess at the structure, which DFT may not use (28 atoms): 13 s on 4 vCPUs (Intel Xeon).", "Our DFT code, r²SCAN single point (28 atoms, 20 k-points, spin-polarised): 35 s on 4 vCPUs (Intel Xeon).", "Our DFT code, r²SCAN single point, 13 runs: from 5 s (28 atoms, 80 k-points, light settings) to 90 s (56 atoms, 40 k-points, spin-polarised, light settings) on 16 vCPUs, summing to 5.7 min.", "Our DFT code, r²SCAN relaxation (28 atoms, 84 k-points, 7 steps): 13 s on 16 vCPUs (AMD EPYC).", "Our DFT code, r²SCAN single point with band energies (28 atoms, 96 k-points, bands at 117 k-points): 62 s on 16 vCPUs (Intel Xeon).", "Our DFT code, r²SCAN single point with density of states (28 atoms, 48 k-points, 384-point k-mesh for the density of states): 48 s on 16 vCPUs (Intel Xeon).", "Our DFT code, r²SCAN+SOC single point with density of states (28 atoms, 48 k-points, 384-point k-mesh for the density of states): 1.9 min on 16 vCPUs (Intel Xeon).", "Together these used 2.6 vCPU-hours."]}}